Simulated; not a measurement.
{"formula": "Ba2InGe3", "space_group": "Cm", "property": "optical response and colour of a metal", "method": {"name": "r²SCAN", "program": "dft", "known_error": "In our tests on 21 metals, its reflectance near 633 nm missed the measured one by 4 percentage points in the median, but by 19 to 28 in copper, TiN and AuAl₂, and in an earlier test by 38 in VN."}, "notes": ["The spectrum is that of independent particles, without local fields or spin–orbit coupling. The free electrons' damping isn't calculated, but taken as 0.1 eV. The transitions between bands are smeared by 0.1 eV, and their lifetimes, which would smooth peaks and dips, are left out.", "A reflectance is a flat surface's at normal incidence, and the colour is that of its mirror reflection in daylight. They and ε are means over polarisations. The film is free-standing and has that mean ε, and the sunlight is AM1.5G. The sphere is far smaller than the wavelength, and a value for a range is a mean over photon energy.", "The lowest plasmon is taken as the first energy at which ε₁ rises through zero with an ε₂ under 2, or under 5 if that zero is sharp. The strongest peak of energy loss can lie far higher. Over 8 eV ε₁ often grazes zero, so the plasmon can be many eV wide, and another zero could have counted. Its energy hasn't been tested against measurement."], "values": {"unscreened_plasma_energy_of_free_electrons_eV": 2.95, "least_unscreened_plasma_energy_over_polarisations_eV": 2.72, "polarisation_of_plasmon_and_onset": "in the direction in which the crystal conducts best", "lowest_plasmon_eV": 10.79, "interband_onset_eV": null, "reflectance_percent": {"450 nm": 43, "550 nm": 42, "633 nm": 41, "650 nm": 41}, "permittivity_at_633_nm": {"ε1": 9.1, "ε2": 14}, "interband_ε2": {"0.5 eV": 18, "0.75 eV": 13, "1 eV": 9.7, "1.25 eV": 10, "1.5 eV": 10, "2 eV": 13, "3 eV": 16, "5 eV": 8.0}, "colour_CIELAB": {"L*": 71, "a*": -2, "b*": -2, "C*": 3}, "sunlight_absorbed_by_an_opaque_piece_percent": 58, "daylight_through_a_10_nm_film_percent": 29, "width_of_hyperbolic_range_eV": 0.0, "absorption_of_a_small_sphere_in_water_um2_per_um3": {"400 to 700 nm": 11, "700 to 1350 nm": 6.3}, "mean_interband_ε2_from_800_to_2500_nm": 11}, "structure": {"cell": {"a": 13.092, "b": 4.418, "c": 7.625, "beta": 125.69}, "sites": [["Ba", "2a", 0, 0, 0], ["Ba", "2a", 0.4973, 0, 0.5056], ["In", "2a", 0.2195, 0, 0.5562], ["Ge", "2a", 0.2935, 0, 0.9754], ["Ge", "2a", 0.7126, 0, 0.0528], ["Ge", "2a", 0.7888, 0, 0.4482]], "relaxed_in": "r²SCAN", "starting_structure": "a calculated one from the Alexandria database"}, "ground_state": {"method": "r²SCAN", "program": "dft", "energy_above_hull_meV_per_atom": 51, "magnetic_order": "none"}, "notes_on_the_results": {"notes": ["The free electrons' plasma energy is 2.95 eV (3.3 along b, 2.8 nearly perpendicular to the bc plane and 2.7 at 8° from c). The plasmon is given for light polarised in the direction in which the crystal conducts best. That polarisation's ε₁ first rises through zero at 0.83 eV, but with an ε₂ of 11 that is too damped to count as a plasmon. The lowest zero that is sharp, or has little loss, is the plasmon at 10.79 eV.", "Up to 8 eV, the mean ε₂ of the transitions between bands has a local peak of 16 at 2.5 eV. For light polarised in the direction in which the crystal conducts best, the ε₂ of the transitions between bands is already over 1 at 0.3 eV, the lowest energy that is looked at, so no onset is given. A clear window, in which it stays under 1 just above the plasmon, is looked for only where the plasmon lies under 5 eV.", "At 633 nm, by axis, ε is 7.6 + 13i at 6° from a, 9.1 + 12i nearly perpendicular to the ab plane and 11 + 16i along b. Depending on the polarisation, the reflectance runs from 31 to 47%, a contrast of 16 points.", "Between 0.5 and 5 eV, a small sphere of it in water absorbs with its most prominent peak at 1.01 eV, where its cross-section for each volume is 7.0 μm² per μm³ and ε is −0.24 + 8.2i for the polarisation that absorbs most. By 5 eV that cross-section has risen further, to 71. The sphere's plasmon needs ε₁ near −3.5 and a small ε₂.", "From 3.15 eV to 5.03 eV, ε₁ is negative for one polarisation and positive for another, and that is the widest of several such stretches. But to count as hyperbolic it has to be larger in size than ε₂ in both, and no such range is 0.05 eV wide. Within that stretch it comes nearest at 4.10 eV, where ε is −5.6 + 11i along b and 5.2 + 10i perpendicular to the bc plane."]}, "run_times": {"this_property": ["r²SCAN single point with independent-particle optics (6 atoms, 320 k-points, 80-point k-mesh for the optics, 97 bands, k·p interpolation between the k-points): 79 s on 4 vCPUs (AMD EPYC)."]}}